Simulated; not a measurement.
{"title": "On GaF₃(01-12) at its fivefold site, HCl hands one Cl to one Ga atom, and leaves with one of the surface's halogen atoms", "sort": "barrier of a ligand exchange", "process": "A model of a step in thermal atomic layer etching. Materials and reagents are varied systematically, so this pair needn't be a known or workable etch.", "equation": "F* + HCl → Cl* + HF", "notation": "A star marks what is bound to the surface. Each gas is the one written molecule, though some would condense or form dimers, as those of Al and Ga do strongly.", "surface": "GaF₃(01-12) at its fivefold site. The reacting atom is one of the top Ga atoms, chosen for its low coordination. It starts with 5 F as neighbours, of which no F is terminal. Only paths that hand the ligand to that atom were searched.", "series": [{"series": "On fluorides and fluorinated surfaces, HCl hands one Cl to a metal atom, and leaves with one of the surface's halogen atoms", "what_changes": "the surface", "here": "GaF₃(01-12) at its fivefold site"}, {"series": "On surfaces of GaF₃, HCl hands one Cl to a metal atom, and leaves with one of the surface's halogen atoms", "what_changes": "the face or the site", "here": "GaF₃(01-12) at its fivefold site"}, {"series": "On the fivefold site of the (01-12) face of a trifluoride of corner-sharing octahedra, HCl hands one Cl to a metal atom, and leaves with one of the surface's halogen atoms", "what_changes": "the compound", "here": "GaF₃"}, {"series": "On GaF₃(01-12) at its fivefold site, a reagent hands one Cl to one Ga atom, and leaves with one of the surface's halogen atoms", "what_changes": "the reagent", "here": "HCl"}, {"series": "On GaF₃(01-12) at its fivefold site, HL hands one L to one Ga atom, and leaves with one of the surface's halogen atoms", "what_changes": "the ligand L", "here": "Cl"}], "method": {"slab": "The slab was cut from the crystal, at r²SCAN+rVV10's lattice, as a stoichiometric and nonpolar one whose ending the learned potential PET-MAD chose. Both its sides were relaxed in r²SCAN+rVV10 before its lowest atoms were held. For this record DFT relaxed all but the 56 held atoms of the slab's 192 (Ga₄₈F₁₄₄), in a periodic cell of 14.21 by 14.21 Å at 86° (2.01 nm²) that is 25 Å high.", "dft": "Plane-wave PAW DFT, with a cutoff of 570 eV (around which the plane waves fade out), the Γ point alone, Gaussian smearing of 0.02 eV and a dipole correction. Each gas is one molecule in a box, at the same cutoff. Structures were converged on r²SCAN+rVV10's own forces, to 0.03 eV/Å unless a doubt says otherwise, by our optimiser, in which a learned potential only chooses the next point. Each energy is then a single point with a search for lower electronic states, magnetic ones included. The values in HSE06-D3(BJ), rev-vdW-DF2, RPBE and ωB97M-V are such single points on r²SCAN+rVV10's structures, and not those methods' own minima or saddles. RPBE has no dispersion term, so can put a state that dispersion binds, as it does a large adsorbed molecule, far too high.", "search": "Paths were searched with the potential PET-MAD (PET-MAD-S 1.6, learned from r²SCAN without spin), with D3(BJ) added. From 16 choices of reacting atoms it relaxed 196 poses with the bonds half made, tried to climb from 15 of them to saddles, and drove the bonds from 20 other starts, and found 15 paths, repeats included. The choices were of these sorts: H goes to a terminal F that isn't bonded to that Ga atom; H goes to a bridging F of the same Ga atom; H goes to a bridging F that isn't bonded to that Ga atom. One of the lowest paths was then tried in DFT. A lower path, or another reaction altogether, may exist. Any barrier between the gas and the path's start wasn't searched for in DFT. Where a path's products lie above its saddle, it was ranked mostly by their energy in the potential. The potential also searched for deeper bound states, from about 30 starts in which the ligand had already passed.", "zero_point_terms": "They are harmonic, from the vibrations of 14 atoms at and around the reacting bonds, with all the others held.", "warnings": "The optimiser's points go through the program's interface for dynamics, which can warn of a trajectory's energy whenever the search jumps to an unrelated structure. A real change of electronic state at a given structure shows against its single point, and is then listed as a doubt."}, "known_errors": ["This sort missed our check against the temperatures at which chlorosilanes begin to exchange Cl for F on fluoride powders, which tests only an order. Over 14 cases, the path's highest point over the free reagent in r²SCAN+rVV10 put 16 of 22 like pairs (73%) in the measured order, where the mark was 75% and chance gives 50%. No other reagent or sort of surface was tested. Si(CH₃)₄, which doesn't react, lay above SiCl₄ on 5 of the 5 fluorides that have both values, where the mark was 5 of 6. No single step's measured barrier was found.", "A search with twice the effort and another seed led DFT to a highest saddle or a product over 0.1 eV lower in 8 of 28 repeated cases (by up to 1.19 eV), and to another sort of outcome in 3. On bare oxides alone, it found a lower one in 4 of 7. A finer k-mesh changed 14 cases' energies by 0.003 eV on average (0.4% of their mean size), and by at most 0.01.", "Molecules and crystals passed our check of the changes between like cases, against measured or tabulated enthalpies, which include the vibrations that these energies lack. r²SCAN+rVV10's mean errors, with their shares of the enthalpies' mean size, were 0.17 eV (5%) for 19 sublimations of halides, 0.10 eV (9%) for 13 gaseous dimers and adducts, 0.31 eV (33%) for 9 gas reactions that each exchange two to four F for Cl (half of it from InF₃ alone) and 0.33 eV (35%) for 4 reactions that form gaseous acetylacetonates. In the first two groups its values mostly lie above the enthalpies. On r²SCAN+rVV10's structures the four shares were 4, 8, 50 and 52% in HSE06-D3(BJ); 11, 10, 39 and 46% in rev-vdW-DF2; 43, 42, 41 and 53% in RPBE; 4, 5, 35 and 24% in ωB97M-V.", "Energies are electronic ones, extrapolated to no smearing, with no zero-point, thermal or entropy terms and no spin–orbit coupling. They hold for this slab and coverage, and the slab's size wasn't varied for this case."], "doubts": ["Some of these results are doubtful; see the notes after them."], "reacting_bonds": {"site_and_mechanism": "H goes to a terminal F that isn't bonded to that Ga atom", "bonds_to_form": ["Cl194–Ga44", "H193–F183"], "bonds_to_break": ["H193–Cl194"], "bonds_free_to_break_or_stay": ["F183–Ga45"]}, "outcome": "No saddle was found on this path. The atoms were dragged into the product's bonding, and fell out of it when they were let go. So as far as it was followed, this path needs only the rise to the products apart. The rest of the way to the gas wasn't calculated. Off this path, a larger rise is the leaving molecule's desorption (with any later settling of the surface), after the exchange, from the most strongly bound state that a separate search found.", "values": [{"quantity": "rise with no saddle", "definition": "The energy of the products apart less that of the path's start. r²SCAN+rVV10 found no saddle on the way. The other methods didn't test for one.", "eV": {"r²SCAN+rVV10": 1.0, "HSE06-D3(BJ)": 0.74, "rev-vdW-DF2": 0.76, "RPBE": 0.24, "ωB97M-V": 0.77}, "agreement": "The slab's 4 methods with dispersion span 0.26 eV, or 26% of r²SCAN+rVV10's value.", "zero_point_term_to_add_eV": {"r²SCAN+rVV10": -0.01}}, {"quantity": "reaction energy", "definition": "The energy of the products apart less that of the reactants apart. It's negative where the step releases energy. The surface after was relaxed from this path's end, and may not be in its lowest form.", "eV": {"r²SCAN+rVV10": -0.21, "HSE06-D3(BJ)": -0.31, "rev-vdW-DF2": -0.24, "RPBE": -0.12, "ωB97M-V": -0.26}, "agreement": "The slab's 4 methods with dispersion agree on the sign, and span 0.10 eV, or 48% of r²SCAN+rVV10's value. RPBE, without dispersion, has the same sign as r²SCAN+rVV10.", "zero_point_term_to_add_eV": {"r²SCAN+rVV10": 0.04}}, {"quantity": "energy of the deepest bound state that a separate search found", "definition": "From the reactants apart. The potential proposed it, and DFT relaxed it. The way into it wasn't calculated. In it the exchange is done, and the molecule that is to leave is still adsorbed. It has the bonds Ga29–F183 1.94, Ga45–Cl194 2.14 and F183–H193 1.05 Å.", "eV": {"r²SCAN+rVV10": -1.68, "HSE06-D3(BJ)": -1.55, "rev-vdW-DF2": -1.44, "RPBE": -0.82, "ωB97M-V": -1.58}, "agreement": "The slab's 4 methods with dispersion agree on the sign, and span 0.24 eV, or 14% of r²SCAN+rVV10's value. RPBE, without dispersion, has the same sign as r²SCAN+rVV10."}, {"quantity": "rise from that state", "definition": "The energy of the leaving gas and the surface after the step, less that state's. It is the leaving molecule's desorption (with any later settling of the surface), after the exchange, from the most strongly bound state that a separate search found. It matters only if the molecule reaches that state. The other values count from the path's own states.", "eV": {"r²SCAN+rVV10": 1.47, "HSE06-D3(BJ)": 1.23, "rev-vdW-DF2": 1.2, "RPBE": 0.69, "ωB97M-V": 1.31}, "agreement": "The slab's 4 methods with dispersion span 0.27 eV, or 18% of r²SCAN+rVV10's value."}], "notes": ["Once the gas had left, the ligand moved to another atom, from Ga44 to Ga45.", "DFT also converged a saddle of a proposed path, at -0.27 eV from the reactants apart, which isn't on the path that is given."], "states": {"about": "All of these are r²SCAN+rVV10's, unless a key names another method. An atom's number is its place in the cell, and a bonded neighbour is any atom within about 1.3 times the sum of the covalent radii, which at a saddle can be a mere contact. Energies count from the surface before the step, with any arriving gas far away. Stiff vibrations are the harmonic ones above 1300 cm⁻¹, of the atoms around the reacting bonds alone. A slab's gap and edges are those of the whole thin slab at its k-points, surface states and underside included, so they aren't the material's own. Where a molecule has no bound empty level, its LUMO is a state of its box. The dipole is the whole cell's, and is positive where its positive end is on top.", "in_order": [{"state": "the surface before the step", "is": "a minimum", "lengths_Å": {"F183–Ga45": 1.74}, "bonded_neighbours_Å": {"Ga44": "F173 1.83, F96 1.84, F172 1.84, F171 1.85, F175 1.85", "Ga45": "F183 1.74, F174 1.92, F170 1.94, F99 1.94, F175 1.96, F169 1.96", "F183": "Ga45 1.74"}, "bader_charges_e": {"Ga44": 2.23, "Ga45": 2.22, "F183": -0.72}, "gap_eV": {"r²SCAN+rVV10": 4.49, "HSE06-D3(BJ)": 6.03}, "band_edges_from_the_vacuum_eV": {"r²SCAN+rVV10": {"highest_filled": -10.25, "lowest_empty": -5.76}, "HSE06-D3(BJ)": {"highest_filled": -11.43, "lowest_empty": -5.4}}, "dipole_e_Å": 0.0}, {"state": "the arriving gas", "is": "a molecule of HCl", "lengths_Å": {"H193–Cl194": 1.28}, "stiff_vibrations_per_cm": [2969], "bonded_neighbours_Å": {"H193": "Cl194 1.28", "Cl194": "H193 1.28"}, "bader_charges_e": {"H193": 0.29, "Cl194": -0.29}, "homo_lumo_gap_eV": {"r²SCAN+rVV10": 7.77, "HSE06-D3(BJ)": 8.29}}, {"state": "the path's start", "is": "a minimum", "energy_eV": -1.22, "lengths_Å": {"Cl194–Ga44": 2.29, "H193–F183": 1.15, "H193–Cl194": 1.55, "F183–Ga45": 1.88}, "bonded_neighbours_Å": {"Ga44": "F172 1.88, F171 1.88, F96 1.89, F173 1.93, F175 1.94, Cl194 2.29", "Ga45": "F175 1.87, F183 1.88, F170 1.90, F174 1.90, F99 1.90, F169 1.91", "F183": "H193 1.15, Ga45 1.88", "H193": "F183 1.15, Cl194 1.55", "Cl194": "H193 1.55, Ga44 2.29"}, "bader_charges_e": {"Ga44": 2.16, "Ga45": 2.24, "F183": -0.71, "H193": 0.61, "Cl194": -0.5, "sum over the atoms from the gas": 0.11}, "gap_eV": {"r²SCAN+rVV10": 3.99, "HSE06-D3(BJ)": 5.15}, "dipole_e_Å": 0.34}, {"state": "the path's end", "is": "no minimum, but the point to which the atoms were dragged", "energy_eV": -1.16, "lengths_Å": {"Cl194–Ga44": 2.24, "H193–F183": 1.03, "H193–Cl194": 1.78, "F183–Ga45": 1.93}}, {"state": "the surface after the step", "is": "a minimum", "lengths_Å": {"Cl194–Ga44": 3.87}, "bonded_neighbours_Å": {"Ga44": "F173 1.83, F96 1.84, F172 1.84, F171 1.84, F175 1.85", "Ga45": "F174 1.93, F170 1.94, F99 1.95, F175 1.96, F169 1.99, Cl194 2.13", "Cl194": "Ga45 2.13"}, "bader_charges_e": {"Ga44": 2.22, "Ga45": 2.1, "Cl194": -0.56}, "gap_eV": {"r²SCAN+rVV10": 3.33, "HSE06-D3(BJ)": 4.38}, "band_edges_from_the_vacuum_eV": {"r²SCAN+rVV10": {"highest_filled": -9.01, "lowest_empty": -5.69}, "HSE06-D3(BJ)": {"highest_filled": -9.7, "lowest_empty": -5.32}}, "dipole_e_Å": 0.09, "other_bonds_since_the_reactants": "Ga45–Cl194 formed"}, {"state": "the leaving gas", "is": "a molecule of HF", "lengths_Å": {"H193–F183": 0.92}, "stiff_vibrations_per_cm": [4093], "bonded_neighbours_Å": {"F183": "H193 0.92", "H193": "F183 0.92"}, "bader_charges_e": {"F183": -0.72, "H193": 0.72}, "homo_lumo_gap_eV": {"r²SCAN+rVV10": 9.74, "HSE06-D3(BJ)": 10.74}}]}, "structures": {"about": "Positions in Å of the reacting groups and the atoms that hold them, with the vacuum along +z. The minima and saddles are r²SCAN+rVV10's. The slab is periodic in its plane, so two bonded atoms may be printed a cell apart.", "the path's start": "Ga44 1.24 7.72 14.95; Ga45 1.01 4.16 14.98; F96 -0.55 7.27 15.30; F99 -0.81 4.52 14.57; F169 1.27 3.58 13.18; F170 0.54 2.38 15.46; F171 3.01 8.09 14.42; F172 0.94 9.52 15.37; F173 0.71 8.07 13.13; F174 2.83 3.79 15.38; F175 1.52 5.87 14.42; F183 0.71 4.73 16.74; H193 1.13 5.77 16.97; Cl194 1.75 7.19 17.12", "the surface after the step": "Ga44 1.17 7.78 14.68; Ga45 0.97 4.22 15.15; F96 -0.49 7.34 15.36; F99 -0.83 4.56 14.45; F169 1.25 3.68 13.26; F170 0.52 2.35 15.43; F171 2.97 8.10 14.45; F172 1.01 9.45 15.44; F173 0.60 8.19 12.99; F174 2.83 3.77 15.35; F175 1.55 5.98 14.48; Cl194 0.56 4.86 17.15", "the deeper bound state": "Ga29 -2.08 11.27 14.85; Ga44 1.19 7.79 14.65; Ga45 0.96 4.23 15.15; F96 -0.47 7.33 15.34; F99 -0.83 4.60 14.45; F169 1.25 3.70 13.26; F170 0.51 2.36 15.41; F171 2.98 8.12 14.41; F172 1.01 9.45 15.44; F173 0.58 8.18 12.98; F174 2.83 3.78 15.36; F175 1.56 5.99 14.49; F183 -1.64 10.63 16.63; H193 -2.01 9.65 16.74; Cl194 0.53 4.85 17.14"}, "notes_on_the_results": {"doubts": ["The path's start is a minimum at -1.22 eV in r²SCAN+rVV10, in which H193–Cl194 parted already. No saddle was located for that, and the path covers only the way on from there.", "The path was followed only to where the leaving halogen is still bonded to the surface, so a saddle may follow, and the rise may be larger."]}, "run_times": ["search for a molecule's low forms with the learned potential OrbMol-v2, 2 runs (2 atoms): 9 to 16 s each on 8 vCPUs (AMD EPYC).", "search for the step's paths with the learned potential PET-MAD and D3(BJ) (194 atoms): 4,345 s on 16 vCPUs (Intel Xeon).", "r²SCAN+rVV10 relaxation, with the learned potential PET-MAD choosing the steps, 9 runs (192 to 194 atoms): 59 to 686 s each on 16 vCPUs (AMD EPYC, Intel Xeon).", "r²SCAN+rVV10 single point, with a search for lower electronic states, 11 runs (192 to 194 atoms): 106 to 373 s each on 16 vCPUs (AMD EPYC, AMD EPYC 9755, Intel Xeon).", "r²SCAN+rVV10 relaxation of a molecule in the DFT code, with the learned potential PET-MAD choosing the steps, 3 runs (2 atoms): 9 to 27 s each on 8 vCPUs (AMD EPYC, Intel Xeon).", "r²SCAN+rVV10 single point of a molecule in the DFT code, with a search for lower electronic states, 5 runs (2 atoms): 14 to 51 s each on 8 vCPUs (AMD EPYC, Intel Xeon).", "r²SCAN+rVV10 search for saddles and their ends in the DFT code, with the learned potential PET-MAD choosing the steps (194 atoms): 4,889 s on 16 vCPUs (Intel Xeon).", "rev-vdW-DF2 single point of a molecule in the DFT code, with a search for lower electronic states, 4 runs (2 atoms): 14 to 21 s each on 8 vCPUs (AMD EPYC).", "RPBE single point of a molecule in the DFT code, with a search for lower electronic states, 4 runs (2 atoms): 8 to 9 s each on 8 vCPUs (AMD EPYC).", "HSE06-D3(BJ) single point of a molecule in the DFT code, with a search for lower electronic states, 4 runs (2 atoms): 13 to 19 s each on 8 vCPUs (AMD EPYC).", "ωB97M-V single point of a molecule in the DFT code, with a search for lower electronic states, 4 runs (2 atoms): 36 to 66 s each on 8 vCPUs (AMD EPYC).", "rev-vdW-DF2 single point, with a search for lower electronic states, 4 runs (192 to 194 atoms): 71 to 167 s each on 16 vCPUs (AMD EPYC, Intel Xeon).", "RPBE single point, with a search for lower electronic states, 4 runs (192 to 194 atoms): 50 to 120 s each on 16 vCPUs (AMD EPYC, Intel Xeon).", "HSE06-D3(BJ) single point, with a search for lower electronic states (192 atoms): 544 s on 16 vCPUs (AMD EPYC).", "ωB97M-V single point, with a search for lower electronic states (192 atoms): 1,931 s on 16 vCPUs (AMD EPYC).", "rev-vdW-DF2 single points on 2 structures in the DFT code, with a search for lower electronic states (194 atoms): 296 s on 16 vCPUs (Intel Xeon).", "RPBE single points on 2 structures in the DFT code, with a search for lower electronic states (194 atoms): 148 s on 16 vCPUs (AMD EPYC).", "HSE06-D3(BJ) single points on 2 structures in the DFT code, with a search for lower electronic states (194 atoms): 917 s on 16 vCPUs (AMD EPYC).", "a run of the DFT code that needed more memory (194 atoms): 3,395 s on 16 vCPUs (Intel Xeon).", "ωB97M-V single points on 2 structures in the DFT code, with a search for lower electronic states (194 atoms): 105 s on one H100.", "r²SCAN+rVV10 force constants by finite differences in the DFT code, 3 runs (192 to 194 atoms): 2,606 to 3,959 s each on 16 vCPUs (AMD EPYC 9755, Intel Xeon).", "r²SCAN+rVV10 force constants by finite differences in the DFT code, 2 runs (2 atoms): 25 to 41 s each on 8 vCPUs (AMD EPYC).", "search for bound states with the learned potential PET-MAD and D3(BJ) (194 atoms): 377 s on 16 vCPUs (AMD EPYC).", "HSE06-D3(BJ) single point, with a search for lower electronic states (194 atoms): 22 s on one H100.", "ωB97M-V single point, with a search for lower electronic states (194 atoms): 57 s on one H100.", "HSE06-D3(BJ) single point, with a search for lower electronic states, 2 runs (192 atoms): 20 to 21 s each on one H200.", "ωB97M-V single point, with a search for lower electronic states, 2 runs (192 atoms): 55 to 58 s each on one H200.", "search for low forms with the learned potential PET-MAD and D3(BJ) (192 atoms): 2,413 s on 16 vCPUs (AMD EPYC).", "r²SCAN+rVV10 relaxation of a molecule in the DFT code, with the learned potential OrbMol-v2 choosing the steps, 2 runs (2 atoms): 12 to 13 s each on 16 vCPUs (AMD EPYC)."]}